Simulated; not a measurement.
{"formula": "RbSrCuF6", "space_group": "Imma", "property": "refractive index and optical absorption", "method": {"name": "r²SCAN by independent particles, moved to HSE06's gap, without excitons, local fields, phonons or spin–orbit coupling", "program": "dft", "known_error": "We have no test on magnets, and in our tests on 54 other crystals with direct gaps over 1.2 eV, it missed the refractive index measured below the gap by 3% on average."}, "notes": ["The onsets share the error of HSE06's gap. In our tests on 44 magnetic insulators of 3d metals, HSE06 missed the measured gap, mostly an edge of absorption, by 0.7 eV on average, and was usually too wide.", "Coordinates of k are in the reciprocal axes of the conventional cell.", "The remaining notes are on the crystal's structure and ground state.", "r²SCAN can choose the wrong magnetic order, or give one to a crystal that really has none."], "caution": "Some of these results are doubtful; see the notes after them.", "values": {"refractive_index_at_long_wavelengths": 1.56, "electronic_permittivity": 2.42, "refractive_index_at_589_nm": 1.59, "refractive_index_at_589_nm_by_polarisation": {"along a": 1.61, "along b": 1.58, "along c": 1.6}, "birefringence_at_long_wavelengths": 0.022, "birefringence_at_589_nm": 0.033, "abbe_number": 18, "onset_of_direct_absorption_at_1_per_μm_eV": 3.51, "onset_above_band_gap_eV": 0.01, "onset_of_direct_absorption_at_10_per_μm_eV": 4.27, "direct_absorption_at_589_nm_per_μm": 0, "efficiency_of_an_ideal_solar_cell_0.5_μm_thick_by_direct_absorption_percent": 0.9}, "structure": {"cell": {"a": 7.329, "b": 7.98, "c": 9.96}, "sites": [["Rb", "4e", 0, 0.25, 0.5942], ["Sr", "4a", 0, 0, 0], ["Cu", "4c", 0.25, 0.25, 0.25], ["F", "4e", 0, 0.25, 0.1921], ["F", "4e", 0, 0.25, 0.8747], ["F", "16j", 0.2135, 0.0843, 0.3802]], "relaxed_in": "r²SCAN", "starting_structure": "a calculated one from the Alexandria database"}, "ground_state": {"method": "r²SCAN", "program": "dft", "energy_above_hull_meV_per_atom": 21, "magnetic_order": "antiferromagnetic"}, "notes_on_the_results": {"notes": ["Every transition is moved up by 2.14 eV, which makes the least direct gap 3.51 eV, as in HSE06. That is also its band gap, to within 0.02 eV.", "The transition across r²SCAN's least direct gap, at the zone-boundary point k = (0.5, 0, 0.5), is forbidden or nearly so: its Kane energy 2|p|²/m is under 0.01 eV. No transition at that point up to 3.0 eV higher has a mean Kane energy of 1 eV.", "Some polarisation reaches 1 per μm at 3.51 eV, and each has done so by 4.06 eV. But they don't all reach it at once until 4.23 eV. By axis, it is first reached at 4.05 eV along a, 3.51 eV along b and 3.51 eV along c.", "Up to 11 eV, the mean ε₂, smoothed by 0.1 eV, has 6 peaks, of which the lowest in energy and the most prominent are 0.46 at 3.6 eV, 2.8 at 4.4 eV, 1.6 at 5.5 eV and 2.3 at 6.5 eV.", "The shift exceeds the gap that it corrects, so the strength of the absorption near the edge is uncertain. Where that absorption is strong, the index is uncertain too, even at long wavelengths. In a magnet one shift for all transitions is crude, and those within an ion's own shell, which colour many such crystals, are missing.", "The remaining notes are on the crystal's structure and ground state.", "Without a U, the gap in r²SCAN of a compound with moments on an open d shell can be several times too narrow."]}, "run_times": {"this_property": ["HSE06 single point with band energies (18 atoms, 3×3×3 k-mesh, bands at 6 k-points, spin-polarised): 53 s on 16 vCPUs (Intel Xeon).", "r²SCAN single point with independent-particle optics (18 atoms, 5×5×5 k-mesh, 150 bands, k·p interpolation between the k-points, spin-polarised): 71 s on 16 vCPUs (Intel Xeon).", "r²SCAN single point with independent-particle optics (18 atoms, 5×5×5 k-mesh, 1 k-point for the optics, 35 empty bands, spin-polarised): 45 s on 16 vCPUs (Intel Xeon).", "Together these used 45 vCPU-minutes."]}}